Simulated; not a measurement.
{"formula": "CaZrTi2O7", "space_group": "C2", "property": "band gap under pressure", "method": {"name": "r²SCAN, from cells of slightly less and more volume with the shape and atoms relaxed, at 0 K", "program": "dft", "known_error": "In our tests of r²SCAN on nine mostly stiff crystals without moments, the gap's dE/d ln V was on average 1.0 eV from the measured one and its dE/dP 7 meV per GPa, though a soft crystal's error per GPa can be many times that."}, "notes": ["The remaining notes are on the crystal's structure and ground state.", "In a wide-gap oxide of Ti, V, Nb, Ta, Mo or W, the gap in r²SCAN is typically 0 to 15% below the measured edge of absorption, by our tests."], "caution": "Some of these results are doubtful; see the notes after them.", "values": {"gap_slope_with_pressure_meV_per_GPa": 25.1, "gap_slope_with_log_volume_eV": -2.94, "least_direct_gap_slope_with_log_volume_eV": null, "hydrostatic_bulk_modulus_GPa": 117}, "structure": {"cell": {"a": 6.694, "b": 9.111, "c": 5.161, "beta": 100.73}, "sites": [["Ca", "2a", 0, 0, 0], ["Zr", "2a", 0, 0.6177, 0], ["Ti", "4c", 0.2448, 0.3016, 0.4041], ["O", "2b", 0, 0.2728, 0.5], ["O", "4c", 0.079, 0.7988, 0.2736], ["O", "4c", 0.2043, 0.4734, 0.2134], ["O", "4c", 0.245, 0.6413, 0.8006]], "relaxed_in": "r²SCAN", "starting_structure": "a calculated one from the Open Quantum Materials Database"}, "ground_state": {"method": "r²SCAN", "program": "dft", "energy_above_hull_meV_per_atom": 58, "band_gap_eV": 4.2, "magnetic_order": "none"}, "notes_on_the_results": {"notes": ["With 2% less and more volume (steps of 0.02 in ln V), and the shape and atoms relaxed, the pressure changes by +2.33 and −2.36 GPa, which is a bulk modulus of 117 GPa. Each 1% of volume changes a by 0.21%, b by 0.57% and c by 0.29%, and the angles too.", "The r²SCAN gap changes by +56 meV when squeezed and by −62 meV when stretched, so dE/d ln V is −2.94 eV and dE/dP is 25.1 meV per GPa.", "The least direct gap changes by +45 meV when squeezed and by −66 meV when stretched. Those make no single slope. The squeezed side alone gives a dE/d ln V of −2.27 eV and the stretched side −3.29, and neither counts as a result.", "The remaining notes are on the crystal's structure and ground state.", "The crystal lies 58 meV per atom above another structure of this formula, one from the Materials Project in space group P-1."]}, "run_times": {"this_property": ["r²SCAN relaxation in a fixed cell, 9 runs (11 atoms, 288 k-points): from 13 s (4 steps) to 25 s (6 steps) on 16 vCPUs (AMD EPYC), summing to 2.5 min.", "r²SCAN single point with band energies, 3 runs (11 atoms, 64 k-points, bands at 77 k-points): 18 to 19 s each on 4 vCPUs (Intel Xeon), summing to 56 s.", "Together these used 43 vCPU-minutes."]}}